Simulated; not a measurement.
{"formula": "C15H12N4O2", "space_group": "P-1", "property": "refractive index and optical absorption", "method": {"name": "r²SCAN+rVV10 by independent particles, moved to HSE06's gap, without excitons, local fields, phonons or spin–orbit coupling", "program": "dft", "known_error": "In our tests on three crystals of molecules or rare-gas atoms the refractive index was 6 to 9% too high, partly because their relaxed cells are denser than the measured ones."}, "notes": ["Local fields, which are strong in a molecule or a molecular ion, would lower the index most along its bonds, and can halve the birefringence, though they hardly changed a carbonate's.", "The onsets rest on HSE06's gap, which is too narrow in such crystals, and leave out excitons, which lower a real edge and so take back much of that error, or reverse it. In our two tests, that gap lay 0.3 and 0.4 eV above the measured edge of absorption.", "Coordinates of k are in the reciprocal axes of the conventional cell.", "The remaining notes are on the crystal's structure and ground state.", "In a crystal of molecules, the gap in r²SCAN+rVV10 was typically 35 to 45% narrower than by G₀W₀ in our tests."], "values": {"refractive_index_at_long_wavelengths": 1.95, "electronic_permittivity": 3.93, "refractive_index_at_589_nm": 2.12, "refractive_index_at_589_nm_by_polarisation": {"at 18° from a": 1.55, "at 34° from b": 2.07, "at 52° from c": 2.73}, "birefringence_at_long_wavelengths": 0.827, "birefringence_at_589_nm": 1.181, "abbe_number": 5.0, "onset_of_direct_absorption_at_1_per_μm_eV": 2.86, "onset_above_band_gap_eV": 0.06, "onset_of_direct_absorption_at_10_per_μm_eV": 2.96, "direct_absorption_at_589_nm_per_μm": 0, "efficiency_of_an_ideal_solar_cell_0.5_μm_thick_by_direct_absorption_percent": 5.5}, "structure": {"cell": {"a": 6.923, "b": 9.415, "c": 9.834, "alpha": 82.93, "beta": 71.44, "gamma": 86.71}, "sites": [["C", "2i", 0.0146, 0.0277, 0.2856], ["C", "2i", 0.0308, 0.1262, 0.6962], ["C", "2i", 0.0188, 0.7774, 0.1978], ["C", "2i", 0.0597, 0.3567, 0.7327], ["C", "2i", 0.0618, 0.4931, 0.7744], ["C", "2i", 0.1556, 0.6023, 0.672], ["C", "2i", 0.2458, 0.4364, 0.4892], ["C", "2i", 0.2474, 0.5751, 0.5289], ["C", "2i", 0.356, 0.6611, 0.3991], ["C", "2i", 0.3812, 0.3115, 0.2614], ["C", "2i", 0.4085, 0.805, 0.3674], ["C", "2i", 0.4142, 0.5698, 0.2886], ["C", "2i", 0.4285, 0.2369, 0.8821], ["C", "2i", 0.4772, 0.3811, 0.8529], ["C", "2i", 0.4844, 0.145, 0.7736], ["H", "2i", 0.0079, 0.4907, 0.1137], ["H", "2i", 0.0336, 0.9303, 0.6102], ["H", "2i", 0.0614, 0.9139, 0.787], ["H", "2i", 0.1601, 0.7077, 0.7038], ["H", "2i", 0.1776, 0.0435, 0.2344], ["H", "2i", 0.2778, 0.3206, 0.1966], ["H", "2i", 0.3425, 0.1938, 0.9906], ["H", "2i", 0.3511, 0.2129, 0.3337], ["H", "2i", 0.3666, 0.8765, 0.4513], ["H", "2i", 0.4274, 0.4526, 0.9362], ["H", "2i", 0.4397, 0.0342, 0.8019], ["H", "2i", 0.4614, 0.6886, 0.8097], ["O", "2i", 0.137, 0.7108, 0.9719], ["O", "2i", 0.1944, 0.9273, 0.0048], ["N", "2i", 0.1341, 0.191, 0.5682], ["N", "2i", 0.1217, 0.8072, 0.0517], ["N", "2i", 0.1512, 0.3305, 0.5907], ["N", "2i", 0.3472, 0.4316, 0.3465]], "relaxed_in": "r²SCAN+rVV10", "starting_structure": "a measured one from the Crystallography Open Database"}, "ground_state": {"method": "r²SCAN+rVV10", "program": "dft", "energy_above_hull_meV_per_atom": 304, "magnetic_order": "none"}, "notes_on_the_results": {"notes": ["Every transition is moved up by 0.62 eV, which makes the least direct gap 2.86 eV, as in HSE06. The band gap in HSE06 is 2.80 eV, and without phonons nothing is absorbed between the two.", "The transition across r²SCAN+rVV10's least direct gap, at a point near k = (0.5, 0.46, 0.25), is weak: its Kane energy 2|p|²/m is 0.02 eV, as a mean over polarisations. The first transition at that point whose mean Kane energy is 1 eV or more lies 0.16 eV higher.", "Some polarisation reaches 1 per μm at 2.86 eV, and each has done so by 3.36 eV. But they don't all reach it at once until 4.10 eV.", "Up to 10 eV, the mean ε₂, smoothed by 0.1 eV, has 5 peaks, of which the lowest in energy and the most prominent are 9.3 at 3.0 eV, 4.8 at 4.6 eV, 4.1 at 5.2 eV and 3.0 at 6.3 eV.", "The mean indices, the absorption, its onsets and the efficiency are from n and k averaged over the three principal polarisations, whose permittivities are the eigenvalues of the complex tensor. The electronic permittivity is the mean of those eigenvalues in the static limit, and so needn't be the mean index squared.", "Sunlight (AM1.5G) offers 3.1 mA/cm² above the band gap of 2.80 eV, of which a film 500 nm thick on a mirror, with no reflection at its front, absorbs 2.4 by direct transitions. With only the radiative loss of a perfect absorber with that gap, a film's efficiency would be 5.5%.", "Part of the solar current comes from photon energies at which a polarisation has a negative ε₁, and a flat face would reflect over 90% of its light. Leaving those k out would lower the efficiency from 5.5 to 4.5%.", "The remaining notes are on the crystal's structure and ground state.", "Its volume ends 7% smaller than in the measured structure from which it began. The calculation leaves out thermal and zero-point expansion."]}, "run_times": {"this_property": ["HSE06 single point with band energies (66 atoms, 18 k-points, bands at 7 k-points): 44 s on 32 vCPUs (Intel Xeon).", "r²SCAN+rVV10 single point with independent-particle optics (66 atoms, 36 k-points, 256 bands, k·p interpolation between the k-points): 58 s on 16 vCPUs (AMD EPYC).", "r²SCAN+rVV10 single point with independent-particle optics (66 atoms, 36 k-points, 1 k-point for the optics, 84 empty bands): 66 s on 16 vCPUs (Intel Xeon).", "Together these used 57 vCPU-minutes."]}}